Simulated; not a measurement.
{"material": "amorphous Zn₃₉Ga₃₁In₁₆Sn₁₄ oxide", "family": "amorphous oxide semiconductors", "design": {"base": "Zn", "second": "In", "second_percent": 16, "third": "Sn", "third_percent": 14, "fourth": "Ga", "fourth_percent": 31}, "nominal_atomic_percent": {"Ga": 13.05, "In": 6.74, "O": 57.89, "Sn": 5.89, "Zn": 16.42}, "method": "One cell of this glass, which learned potentials quenched from the melt and DFT then relaxed. One cell's values scatter about the glass's. Springs kept the hot anions from pairing. So fast a quench leaves more disorder than a real glass has, and the composition may really crystallise or unmix. VASP then calculated the cells in r²SCAN+rVV10 at one k-point, without spin. A cell counts as relaxed if no force is over 0.15 eV/Å. A learned potential proposes how the ions follow a strain or a field, and directions in which it slides are pinned. That can leave one cell's modulus a fifth too high. The moduli are Voigt's averages, an upper bound. Neighbours are counted within 1.32 times the cation's usual distance to its three nearest anions, and their means are over the cations. The mean bond length averages each kind of bond's median. The formation energy is from the elements' crystals and molecules, whose runs had their own cutoff and k-meshes, with no correction. The electrons' responses are plain r²SCAN's. ε∞ is from our DFT code, by perturbation theory on a 3×3×3 mesh, with the cells as VASP had relaxed them. The ions' part of κ is VASP's, with Born charges from a finite field at one k-point. The spectrum is VASP's, of independent electrons on a 3×3×3 mesh, with the empty bands raised by HSE06's shift. Tauc's line is fitted where α is 30,000 to 200,000 per cm, and no gap is given where it ends well below the cells' lowest transitions. The index is at 633 nm, from our DFT code's ε∞, with that spectrum's dispersion.", "check_against_measurements": {"summary": "Against measurements on dense films and bulk glasses of oxides and oxynitrides, this method's mean error, and its root-mean-square error in a change, were: density 1% low and 5% (45 cases); Young's modulus 18% low and 21% (29 cases); index 1% high and 3% (34 cases); dielectric constant κ 3% low and 37% (76 cases); Tauc gap 13% low and 23% (31 cases, and 1 with no value). Over amorphous materials of all sorts, they were 1% high and 2% for 50 bond lengths, and 1% high and 13% for 53 coordination numbers. No formation energy or thermal conductivity was compared. Those cases had ε∞ from VASP's finite field at one k-point, so the index and κ with our DFT code's ε∞ haven't been compared with measurements.", "properties": {"density": {"bar": "met", "least_change_taken_as_resolved": "12%"}, "Young's modulus": {"bar": "missed, with an error in a change of 21% (23% among films), against a bar of 11% and 64% for predicting no change", "least_change_taken_as_resolved": "26%"}, "refractive index": {"bar": "missed, with an error in a change of 4.1% among films, against a bar of 3.5% and 19% for predicting no change", "least_change_taken_as_resolved": "7%"}, "dielectric constant κ": {"bar": "missed, with an error in a change of 37% (45% among films), against a bar of 15% and 90% for predicting no change", "least_change_taken_as_resolved": "57%"}, "mean bond length": {"bar": "missed, with an error in a change of 2.7% among films, against a bar of 2% and 22% for predicting no change", "least_change_taken_as_resolved": "4%"}, "mean coordination number": {"bar": "missed, with an error in a change of 13% (15% among films), against a bar of 10% and 69% for predicting no change", "least_change_taken_as_resolved": "17%"}}}, "atoms_in_the_cell": {"Ga": 13, "In": 7, "O": 58, "Sn": 6, "Zn": 16}, "density_g_per_cm3": 6.116, "youngs_modulus_gpa": 109.314, "mean_coordination": 5.048, "mean_bond_length_angstrom": 2.023, "formation_energy_ev_per_atom": -1.767, "static_dielectric_constant": 16.583, "refractive_index": 2.125, "bulk_modulus_gpa": 105.106, "shear_modulus_gpa": 41.199, "electronic_dielectric_constant": 4.27, "hse06_gap_between_levels_at_gamma_ev": 2.251, "failures": [], "structure_from_the_learned_potential": {"cubic_cell_side_angstrom": 10.655, "positions_angstrom": {"Ga": [[2.422, 0.334, 1.316], [9.918, 0.02, 3.908], [10.056, 4.163, 0.071], [7.548, 10.222, 1.245], [4.919, 7.573, 4.999], [10.326, 1.264, 1.076], [4.555, 5.937, 0.226], [3.251, 8.688, 10.113], [4.192, 3.95, 8.202], [1.662, 5.636, 2.154], [3.528, 4.841, 5.385], [0.188, 8.722, 2.06], [7.242, 4.962, 10.294]], "In": [[4.903, 0.077, 3.329], [6.301, 9.188, 9.199], [1.104, 3.542, 7.198], [6.535, 5.63, 3.317], [3.346, 0.942, 8.849], [6.188, 6.176, 7.397], [2.524, 3.418, 0.217]], "O": [[10.464, 8.038, 0.413], [7.601, 3.773, 3.866], [4.9, 7.886, 10.584], [9.314, 9.117, 2.994], [2.07, 8.479, 6.735], [5.18, 7.253, 3.125], [3.575, 9.678, 1.918], [10.605, 1.816, 3.988], [7.616, 8.581, 0.404], [0.545, 4.772, 3.385], [0.269, 1.631, 7.01], [5.906, 1.901, 2.144], [2.411, 3.269, 5.251], [0.626, 9.805, 4.871], [2.679, 4.023, 2.338], [2.911, 0.537, 6.855], [8.372, 0.925, 4.554], [5.592, 1.338, 5.128], [8.12, 1.748, 7.142], [0.67, 10.484, 2.023], [1.995, 10.12, 10.273], [9.88, 0.639, 10.099], [6.01, 10.107, 7.304], [3.116, 6.447, 1.313], [9.702, 3.067, 1.497], [10.19, 3.512, 9.006], [6.319, 5.863, 1.002], [2.537, 3.02, 8.801], [4.898, 4.382, 4.022], [3.699, 1.4, 0.29], [4.194, 9.68, 8.883], [10.157, 6.477, 8.182], [4.745, 5.491, 9.075], [8.489, 6.451, 3.064], [7.489, 7.702, 8.227], [7.35, 4.81, 8.467], [4.55, 3.9, 0.545], [10.307, 9.533, 7.94], [4.617, 7.445, 6.89], [6.555, 0.294, 10.472], [8.921, 5.574, 0.094], [10.119, 7.147, 5.434], [3.049, 6.574, 4.728], [8.683, 0.818, 1.942], [1.026, 5.036, 0.37], [7.306, 3.196, 0.323], [1.32, 7.547, 2.962], [6.621, 6.652, 5.274], [5.07, 2.332, 8.728], [5.058, 4.291, 6.549], [6.517, 9.674, 2.657], [8.316, 9.163, 5.83], [2.637, 5.038, 7.133], [3.236, 1.527, 3.365], [9.905, 4.204, 6.101], [2.308, 7.302, 9.434], [1.386, 2.02, 1.302], [4.31, 9.317, 4.81]], "Sn": [[1.48, 2.861, 3.42], [7.238, 0.297, 6.091], [7.862, 2.609, 2.288], [1.332, 7.882, 5.031], [5.625, 2.093, 10.649], [9.257, 8.018, 7.248]], "Zn": [[1.001, 10.453, 6.718], [8.701, 7.151, 1.17], [9.524, 1.585, 8.483], [9.467, 2.301, 5.694], [9.164, 4.805, 7.845], [0.554, 6.685, 9.792], [5.964, 8.113, 1.553], [4.093, 9.505, 6.81], [8.335, 7.984, 4.297], [2.868, 6.909, 7.663], [6.085, 3.223, 5.196], [9.723, 5.36, 4.469], [0.135, 9.604, 9.788], [4.442, 3.205, 2.564], [3.531, 1.551, 5.383], [3.392, 7.882, 2.589]]}}, "structure_relaxed_by_dft": {"cubic_cell_side_angstrom": 10.608, "positions_angstrom": {"Ga": [[2.414, 0.419, 1.388], [9.848, 0.021, 3.866], [10.04, 4.126, 0.12], [7.562, 10.14, 1.184], [4.914, 7.544, 4.986], [10.261, 1.271, 1.024], [4.562, 5.933, 0.196], [3.279, 8.774, 10.295], [4.184, 3.892, 8.167], [1.703, 5.624, 2.165], [3.496, 4.814, 5.352], [0.227, 8.701, 2.059], [7.251, 4.898, 10.318]], "In": [[4.887, 0.073, 3.258], [6.244, 9.119, 9.126], [1.069, 3.551, 7.167], [6.554, 5.587, 3.337], [3.245, 0.925, 8.848], [6.161, 6.14, 7.379], [2.543, 3.435, 0.198]], "O": [[10.454, 8.029, 0.413], [7.574, 3.744, 3.939], [4.971, 7.817, 10.484], [9.263, 9.048, 2.963], [2.058, 8.422, 6.759], [5.242, 7.218, 3.133], [3.488, 9.475, 1.605], [10.521, 1.823, 3.989], [7.638, 8.508, 0.355], [0.591, 4.755, 3.406], [0.235, 1.654, 6.964], [5.864, 1.87, 2.175], [2.431, 3.196, 5.181], [0.627, 9.764, 4.838], [2.714, 3.974, 2.331], [2.872, 0.515, 6.83], [8.245, 0.97, 4.443], [5.49, 1.306, 5.064], [8.033, 1.74, 7.067], [0.658, 10.48, 2.037], [1.933, 10.281, 10.181], [9.714, 0.617, 10.043], [5.931, 9.987, 7.192], [3.181, 6.41, 1.357], [9.638, 3.066, 1.574], [10.148, 3.483, 8.993], [6.318, 5.816, 1.05], [2.517, 3.015, 8.74], [4.894, 4.367, 4.004], [3.715, 1.445, 0.343], [4.175, 9.673, 8.92], [10.134, 6.462, 8.159], [4.602, 5.514, 8.967], [8.499, 6.381, 3.06], [7.47, 7.66, 8.158], [7.276, 4.758, 8.483], [4.584, 3.915, 0.478], [10.229, 9.533, 7.89], [4.601, 7.425, 6.858], [6.553, 0.276, 10.386], [8.925, 5.556, 0.095], [10.087, 7.126, 5.422], [3.065, 6.55, 4.67], [8.671, 0.766, 1.938], [1.053, 5.033, 0.386], [7.3, 3.139, 0.402], [1.331, 7.511, 2.967], [6.646, 6.628, 5.286], [5.046, 2.28, 8.677], [5.026, 4.275, 6.522], [6.474, 9.62, 2.588], [8.307, 9.178, 5.771], [2.545, 5.062, 7.044], [3.085, 1.304, 3.232], [9.829, 4.209, 6.101], [2.315, 7.419, 9.502], [1.331, 2.085, 1.252], [4.142, 9.237, 4.655]], "Sn": [[1.45, 2.838, 3.371], [7.16, 0.291, 6.024], [7.842, 2.51, 2.414], [1.356, 7.852, 5.033], [5.636, 2.059, 10.585], [9.23, 7.99, 7.2]], "Zn": [[0.976, 10.432, 6.685], [8.73, 7.124, 1.184], [9.446, 1.572, 8.42], [9.38, 2.326, 5.643], [9.106, 4.809, 7.869], [0.591, 6.677, 9.756], [6.007, 8.0, 1.514], [4.0, 9.434, 6.809], [8.304, 7.933, 4.282], [2.9, 6.877, 7.771], [6.038, 3.184, 5.202], [9.689, 5.34, 4.461], [0.15, 9.586, 9.725], [4.512, 3.296, 2.473], [3.453, 1.469, 5.312], [3.424, 7.839, 2.676]]}}, "run_times": ["r²SCAN response to a field in our DFT code, 4 runs (100 to 102 atoms): 30 to 32 s each on one H100."]}